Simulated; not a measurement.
{"formula": "La5InTe4", "space_group": "I4/m", "property": "optical response and colour of a metal", "method": {"name": "r²SCAN+rVV10", "program": "dft", "known_error": "In our tests on 21 metals, its reflectance near 633 nm missed the measured one by 4 percentage points in the median, but by 19 to 28 in copper, TiN and AuAl₂, and in an earlier test by 38 in VN."}, "notes": ["The spectrum is that of independent particles, without local fields or spin–orbit coupling. The free electrons' damping isn't calculated, but taken as 0.1 eV. The transitions between bands are smeared by 0.1 eV, and their lifetimes, which would smooth peaks and dips, are left out.", "A reflectance is a flat surface's at normal incidence, and the colour is that of its mirror reflection in daylight. They and ε are means over polarisations. The film is free-standing and has that mean ε, and the sunlight is AM1.5G. The sphere is far smaller than the wavelength, and a value for a range is a mean over photon energy. The dip is the lowest clear local minimum from 390 to 750 nm, and its place is only rough.", "r²SCAN+rVV10 misplaces the f levels of La, so the transitions from or to them are unreliable.", "The lowest plasmon is taken as the first energy at which ε₁ rises through zero with an ε₂ under 2, or under 5 if that zero is sharp. The strongest peak of energy loss can lie far higher. Over 8 eV ε₁ often grazes zero, so the plasmon can be many eV wide, and another zero could have counted. Its energy hasn't been tested against measurement."], "structure": {"cell": {"a": 10.275, "c": 6.478}, "sites": [["La", "2a", 0, 0, 0], ["La", "8h", 0.2044, 0.401, 0], ["In", "2b", 0, 0, 0.5], ["Te", "8h", 0.0985, 0.6984, 0]], "relaxed_in": "r²SCAN+rVV10", "starting_structure": "a calculated one from the Alexandria database"}, "values": {"unscreened_plasma_energy_of_free_electrons_eV": 2.88, "least_unscreened_plasma_energy_over_polarisations_eV": 2.71, "polarisation_of_plasmon_and_onset": "along c", "lowest_plasmon_eV": 10.56, "interband_onset_eV": null, "reflectance_percent": {"450 nm": 21, "550 nm": 32, "633 nm": 37, "650 nm": 38}, "permittivity_at_633_nm": {"ε1": 0.83, "ε2": 8.1}, "dip_in_reflectance": {"wavelength_nm": 480, "reflectance_percent": 20}, "interband_ε2": {"0.5 eV": 25, "0.75 eV": 14, "1 eV": 17, "1.25 eV": 13, "1.5 eV": 10, "2 eV": 7.8, "3 eV": 4.1, "5 eV": 7.5}, "colour_CIELAB": {"L*": 63, "a*": 3, "b*": 17, "C*": 17}, "sunlight_absorbed_by_an_opaque_piece_percent": 60, "daylight_through_a_10_nm_film_percent": 55, "width_of_hyperbolic_range_eV": 0.0, "absorption_of_a_small_sphere_in_water_um2_per_um3": {"400 to 700 nm": 20, "700 to 1350 nm": 11}, "mean_interband_ε2_from_800_to_2500_nm": 15}, "ground_state": {"method": "r²SCAN+rVV10", "program": "dft", "energy_above_hull_meV_per_atom": 0, "magnetic_order": "none"}, "notes_on_the_results": {"notes": ["The free electrons' plasma energy is 2.88 eV (2.7 across c and 3.2 along c). The plasmon is given for light polarised along c, where the crystal conducts best. That polarisation's ε₁ first rises through zero at 0.75 eV, but with an ε₂ of 15 that is too damped to count as a plasmon. The lowest zero that is sharp, or has little loss, is the plasmon at 10.56 eV.", "Up to 8 eV, the mean ε₂ of the transitions between bands has a local peak of 9.2 at 4.6 eV. For light polarised along c, the ε₂ of the transitions between bands is already over 1 at 0.3 eV, the lowest energy that is looked at, so no onset is given. A clear window, in which it stays under 1 just above the plasmon, is looked for only where the plasmon lies under 5 eV.", "At 633 nm, by axis, ε is 1.3 + 8.0i across c and −0.14 + 8.3i along c. Depending on the polarisation, it reflects 35% across c and 39% along c, a contrast of 4 points.", "Between 0.5 and 5 eV, a small sphere of it in water absorbs with its most prominent peak at 2.32 eV, where its cross-section for each volume is 28 μm² per μm³ and ε is −0.08 + 4.7i for the polarisation that absorbs most. By 5 eV that cross-section has risen further, to 49. The sphere's plasmon needs ε₁ near −3.5 and a small ε₂.", "From 1.91 eV to 2.33 eV, ε₁ is negative for one polarisation and positive for another, and that is the widest of several such stretches. But to count as hyperbolic it has to be larger in size than ε₂ in both, and no such range is 0.05 eV wide. Within that stretch it comes nearest at 2.20 eV, where ε is 1.4 + 6.9i across c and −0.40 + 6.1i along c."]}, "run_times": {"this_property": ["r²SCAN+rVV10 single point with independent-particle optics (10 atoms, 180 k-points, 151 empty bands, k·p interpolation between the k-points): 91 min on 4 vCPUs (AMD EPYC)."]}}